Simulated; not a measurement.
{"formula": "CaYbBr4", "space_group": "Cmmm", "property": "effective masses", "method": {"name": "r²SCAN+rVV10 without spin–orbit coupling or phonons, as the bare bands' conductivity masses, averaged over each edge's carriers at 300 K", "program": "The DFT code and BoltzTraP2 26.3.1"}, "notes": ["A carrier's mass is the harmonic mean over directions.", "The distance to the next band is the least at one k-point, among the states within 0.1 eV of the edge.", "Spin–orbit coupling on its heavy atoms can change the masses markedly.", "Values are capped at 50 mₑ. A heavier mass is only rough, and the interpolation's noise can make it far too light.", "The remaining notes are on the crystal's structure and ground state.", "r²SCAN binds trivalent Yb too weakly, by about 0.6 eV for each Yb atom beyond its usual error, and divalent YbCl₂ by 0.4, in our tests against measurement.", "r²SCAN puts ytterbium's filled 4f states too high, so the real gap may be much wider than r²SCAN's.", "With spin–orbit coupling a gap in r²SCAN+rVV10 is usually too narrow, so it needn't be nearer the real one than the gap without."], "caution": "Some of these results are doubtful; see the notes after them.", "structure": {"cell": {"a": 9.579, "b": 9.564, "c": 4.309}, "sites": [["Ca", "2a", 0, 0, 0], ["Yb", "2c", 0.5, 0, 0.5], ["Br", "4g", 0.3009, 0, 0], ["Br", "4j", 0, 0.1995, 0.5]], "relaxed_in": "r²SCAN+rVV10", "starting_structure": "a calculated one from the Open Quantum Materials Database"}, "values": {"electron_mass_mₑ": 0.62, "electron_masses_by_direction_mₑ": {"along c": 0.42, "along b": 0.57, "along a": 1.4}, "electron_density_of_states_mass_mₑ": 0.64, "effective_density_of_conduction_states_at_300_K_per_cm3": 1.3e+19, "conduction_bottom_at": "Γ", "distance_to_the_next_conduction_band_eV": 0.18, "hole_mass_mₑ": "over 50", "hole_masses_by_direction_mₑ": {"along c": "over 50", "along b": "over 50", "along a": "over 50"}, "hole_density_of_states_mass_mₑ": "over 50", "valence_top_at": "Γ", "distance_to_the_next_valence_band_eV": 0.0}, "ground_state": {"method": "r²SCAN+rVV10", "program": "dft", "energy_above_hull_meV_per_atom": 18, "magnetic_order": "none"}, "notes_on_the_results": {"notes": ["Holes, whose edge lies at Γ: 53 mₑ along c, 350 along b and 860 along a, with a harmonic mean of 130. Their density-of-states mass, with all bands and valleys, is 60 mₑ. At the edge's own wavevector, the next band lies 0.01 eV lower. Among the states within 0.1 eV of the edge, that vertical distance falls to zero.", "The gap of these bands, 1.03 eV, is well under HSE06's, 3.35, so their edges may be other states than the real ones, or have other shapes.", "r²SCAN+rVV10 puts ytterbium's filled 4f states too high, so the holes here may be theirs where a real crystal's aren't.", "The remaining notes are on the crystal's structure and ground state.", "Another structure of this formula, one from OQMD in space group C2/m, lies 17 meV per atom below the crystal."], "on_the_method": {"known_error": "We have no test on bands as narrow as its holes', whose masses depend strongly on the functional, and whose real carriers often hop as small polarons."}}, "run_times": {"this_property": ["r²SCAN+rVV10 single point with band energies, 3 runs (6 atoms, 48 k-points): from 6 s (bands at 52 k-points) to 9 s (bands at 50 k-points) on 4 vCPUs, summing to 21 s.", "r²SCAN+rVV10 single point with band energies, 4 runs (6 atoms, 48 k-points): from 3 s (bands at 144 k-points) to 12 s (bands at 320 k-points) on 16 vCPUs, summing to 23 s.", "BoltzTraP2, band interpolation and Boltzmann transport (6 atoms, 9 bands, 347 irreducible k-points): 16 s on 4 vCPUs (Intel Xeon).", "Together these used 8.6 vCPU-minutes."]}}